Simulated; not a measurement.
{"formula": "La3Y2Mg3", "space_group": "Immm", "property": "surface energy and work function", "of": {"face": "(0 1 3)", "terminations": ["Y, with Mg at 0.32 Å beneath it as cut", "La, with La at 0.57 Å and La at 1.13 Å beneath it as cut"]}, "method": {"name": "r²SCAN on a slab", "program": "dft", "known_error": "In our r²SCAN tests on four faces of Fe and Ni, work functions were 0.25 to 1.0 eV too low, and Fe's mean surface energy matched measurement; other magnets' are untested."}, "notes": ["The slab was started in the crystal's magnetic order, and no other was tried at the face.", "The surface stress is rough: in our test on one face of a metal, it went from 0.8 to 1.9 N/m with the mesh and the thickness.", "The cut breaks 18.0 La–Mg (3.41 to 3.49 Å), 7.2 La–Y (3.75 to 3.82 Å), 3.6 La–La (4.08 Å) and 3.6 Y–Y (3.52 Å) bonds per nm², for the two new faces together.", "The slab's two sides differ, so its energy and stress are their means, and any pair of numbers is in the order of the terminations.", "The slab is bare and stoichiometric. A learned potential (PET-OMat) chose its cut and starting positions, from which r²SCAN relaxed it, with its middle held. A reconstruction may have been missed, and no other thickness was tried."], "caution": "The crystal's structure or ground state is in some doubt; see the notes after the results.", "values": {"mean_surface_energy_J_per_m2": 0.92, "work_function_eV": [3.2, 2.71], "mean_tensile_surface_stress_averaged_over_directions_N_per_m": 0.9, "outer_atoms_move_out_from_slab_middle_A": [{"Y": -0.05}, {"La": -0.22}]}, "structure": {"cell": {"a": 3.858, "b": 5.723, "c": 23.122}, "sites": [["La", "2a", 0, 0, 0], ["La", "4j", 0.5, 0, 0.3744], ["Y", "4i", 0, 0, 0.2352], ["Mg", "2c", 0.5, 0.5, 0], ["Mg", "4j", 0.5, 0, 0.1217]], "relaxed_in": "r²SCAN", "starting_structure": "a calculated one from the Alexandria database", "slab": {"atoms": 24, "thickness_A": 13.8, "surface_cell": {"a": 3.86, "b": 14.53, "gamma": 82.4}}}, "ground_state": {"method": "r²SCAN", "program": "dft", "energy_above_hull_meV_per_atom": 24, "magnetic_order": "ferromagnetic", "kind_of_order_is_decided_in_this_method": false}, "notes_on_the_results": {"notes": ["Another cut of this face gives 0.92 J/m², as the mean of its two sides.", "Another cut of this face gives 0.9 J/m².", "The remaining notes are on the crystal's structure and ground state.", "The magnetic order is undecided, since the lowest states are too close to rank with confidence. DFT often gives a metal weak moments that the real one lacks, so this one's may not be real."]}, "run_times": {"this_property": ["The learned potential PET-OMat, first guess at the structure, which DFT may not use (8 atoms): 10 s on 4 vCPUs (AMD EPYC).", "The learned potential PET-OMat, screening and relaxations of candidate slabs, 3 runs (at most 96 atoms): from 31 s (1 face) to 2.1 min (14 faces) on 16 vCPUs (Intel Xeon), summing to 3.2 min.", "r²SCAN relaxation in a fixed cell, 6 runs (spin-polarised, cell with vacuum): from 48 s (8 atoms, 70 k-points, 4 steps) to 56 min (48 atoms, 20 k-points, 7 steps) on 16 vCPUs (Intel Xeon), summing to 1.9 h.", "r²SCAN single point, 11 runs (spin-polarised): from 1.8 min (8 atoms, 140 k-points, cell with vacuum) to 37 min (48 atoms, 28 k-points, cell with vacuum) on 16 vCPUs (Intel Xeon), summing to 2.1 h.", "Together these used 65 vCPU-hours.", "These runs were for 6 cuts of its faces together."]}}